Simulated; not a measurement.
{"title": "A matched pair for the selective deposition of Mo: Mo(CO)₆, with no inhibitor, on oxidised W and on SiO₂", "precursor": "Mo(CO)₆ [hexacarbonylmolybdenum]", "co-reactant": "H₂ [hydrogen]", "series": ["Selective deposition: Mo(CO)₆ [hexacarbonylmolybdenum], with no inhibitor, on two surfaces. The first is each member in turn, and the second is amorphous SiO₂ with 4.1 OH per nm²", "Selective deposition: each precursor, with no inhibitor, on two surfaces. The first is amorphous WO₃ with 4.1 OH per nm² (a model of tungsten's native oxide), and the second is amorphous SiO₂ with 4.1 OH per nm²"], "method": "Plane-wave PAW DFT, on periodic slabs. Learned potentials quenched any glass and proposed the poses and paths, and r²SCAN+rVV10 refined the lowest, so it gives the structures, bond lengths and charges. The other functionals' energies are single points on those structures, with hybrids only where the slab has a gap. A lower pose or path may exist, and only a few sorts of first reaction were searched.", "known_errors": "Such calculations failed our test of whether they predict a measured selectivity. A kinetic rule, which we fixed beforehand, turned their energies into a call of growth on one surface, on the other, or with no selectivity. It was right for 22 of 50 published cases (44%), where always saying “no selectivity” is right for 25. Of the 25 selective cases it got 6 and had 3 backwards, and it called 9 of the other 25 selective. Where all the functionals agreed it was right for 19 of 38. On 24 further cases it got 11, as does that same guess. This tests the slabs, the energies and that rule together, and says nothing of any one energy's accuracy. The simpler comparisons of rates that are given here weren't tested themselves, and neither they nor the methods' agreement should be read as a forecast of whether or where a film grows. Each surface is one small, ideal patch, which is taken to stay as it is. A rate is that of the most reactive site that was found, however scarce, so a face with few such sites can seem as reactive as one with many. Steps, grain boundaries, dirt, later reactions, the precursor's decomposition in the gas and the growth of nuclei are left out, so a ratio of first steps' rates isn't a film's selectivity. This method's transition states missed our check against measurements: r²SCAN+rVV10 put 18 of 19, mostly of small molecules on silicon and metals, lower against the gas than experiments do, and was off by 0.38 eV on average (76% of their mean size, or 3.7 decades in a rate at 250 °C), and rev-vdW-DF2 by 0.30 eV (59%). A second check judged r²SCAN+rVV10's mean errors by pass marks that we fixed beforehand. Its measurements are mostly of small molecules, and its desorptions mostly of weakly bound ones, near 200 K. The 55 free-energy barriers to desorption from metals were 22% off, mostly too high, which passes, but is no better than guessing one value for all (rev-vdW-DF2 was 30% off, mostly too low, and misses). Without Au and Ag r²SCAN+rVV10's error is 32%, which would miss. The 31 on bare oxides and graphite were 18% off, which passes (rev-vdW-DF2 was 29% off, and misses). The 20 prefactors of desorption were 1.5 decades off, mostly too high, which only just passes, but is no better than guessing one value for all. The 16 free-energy barriers to a first reaction on metals were 26% off, mostly too low, which misses (rev-vdW-DF2 was 26% off, mostly too low, and misses). The 14 free-energy barriers to a layer's decomposition on metals were 51% off, mostly too high, which misses, and is no better than guessing one value for all (rev-vdW-DF2 was 50% off, and misses). The worst was four times too high, in a perfect layer that left its fragments no free site, and 3 more layers gave no value. The 10 chances that a precursor reacts at a collision were 4.2 decades off, too high in 8, which misses, and is no better than guessing one value for all (rev-vdW-DF2 was 4.0 decades off, too high in 8, and misses). About half of those references are our estimates from the dose that saturates a face, whereas the calculation is for its best site. The 12 chances that H₂ or CH₄ reacts at a collision with a metal were 1.6 decades off, too high in 12, which passes (rev-vdW-DF2 was 1.0 decades off, too high in 10, and passes). The 43 full layers' densities were 27% off, which misses. On metals the outcome was right for 42 of 43 molecules that react on heating, and 18 of 27 that leave whole, which misses. Another 5 of its slowest cases hadn't ended. No rate was checked for a precursor of Mo, Ru or Hf, on a native oxide, or for any precursor on a layer. The SiO₂ slab isn't in its lowest form. The values here count from the slab as it was prepared, unless they say otherwise.", "definitions": "Energies are electronic ones, in eV, with no zero-point term. A binding energy, a top and a reaction energy count from the surface and the molecule apart, and are negative where they lie lower. A reaction's top is its highest saddle, or what stands in for one, and its products may lie higher still. Its barrier is that top above the whole molecule's bound state, as it's given. No barrier was searched between that state and the gas or a path's start, so the desorption barrier is taken as the binding's size. A reaction's values are those of the site where its path was followed, and its product may lie lower at another. A table of the fastest reaction's rates takes each method's own fastest at each temperature. A star marks what is bound to the surface, and ·H a molecule or ligand that has taken up a hydrogen.", "rates": {"about": "Rates are by transition-state theory, from each named method's energies on r²SCAN+rVV10's structures, with a value for each temperature. The spread is the range of the methods' logarithms. rev-vdW-DF2 and optB88-vdW are close kin, so their agreement shows little. Gases are ideal, with their translation, rigid rotation, symmetry number and spin. Calculated vibrations are r²SCAN+rVV10's harmonic ones, of the whole molecule and of the surface's light atoms that it engages. A small imaginary one counts as real, and any under 50 cm⁻¹ is raised to that. Estimated vibrations come from a rule of ours, which turns a gas's rigid motions into soft vibrations and is fitted to calculated ones, so their prefactors are only typical ones. On 919 calculated states, most of them outside that fit, it misses the free energy's thermal part by 12% on average (about 13-fold in a rate at 280 °C), and by far more with bulky ligands, so it's shifted to match a like calculated state where there is one. Where H₂ meets a precursor's fragment, the estimate for a top or an added product is instead the median of the like calculated ones, which misses those by 7% on average. Every site is taken to cover 0.2 nm², to match the calculated one, to ignore its neighbours and to trap each molecule that strikes it while it's empty. Desorption follows from that by detailed balance. “At once” marks a constant over kT/h, about 10¹³ s⁻¹, where this theory fails and no spread is given. A reaction's rate is how fast an unreacted site is converted for good, if that were its only reaction. A product can fall back until its by-product leaves, or until a further step uses it up, which is assumed to take a second. Only the time that a site spends unreacted is counted, so a rate can exceed that step's. The rate includes the wait for a molecule, so it can't exceed the collisions, and methods that all reach that limit may still differ on the barrier. Tunnelling, other conformers and a weakly bound molecule's free gliding are left out, so the spread isn't the whole error. These are single steps on an ideal face, and not rates of growth.", "celsius": [150, 250, 350], "pressures_Pa": {"precursor": 10, "co-reactant": 100}}, "surfaces": {"oxidised W": {"is": "amorphous WO₃ with 4.1 OH per nm² (a model of tungsten's native oxide)", "note": "This is one patch of 1.5 nm² of one glass, whose sites differ from each other and from other patches'. All of its W is W(VI), where a real native oxide has lower oxides and the metal beneath it, which can take or give electrons.", "slab's_band_edges_from_the_vacuum_eV": {"r²SCAN+rVV10": {"highest_filled": -8.19, "lowest_empty": -5.36}, "HSE06-D3(BJ)": {"highest_filled": -8.97, "lowest_empty": -5.14}}}, "SiO₂": {"is": "amorphous SiO₂ with 4.1 OH per nm²", "note": "This is one patch of 1.5 nm² of one glass, whose sites differ from each other and from other patches'. It has strained small rings, and hollows about 5 Å deep.", "slab's_band_edges_from_the_vacuum_eV": {"r²SCAN+rVV10": {"highest_filled": -8.15, "lowest_empty": -1.93}, "HSE06-D3(BJ)": {"highest_filled": -9.09, "lowest_empty": -1.75}}}}, "precursor_on_the_clean_surfaces": {"oxidised W": {"cell": "1.46 nm², 105 atoms before the gas, 1×1 k-points and 540 eV", "doubts": ["Some of these results are doubtful; see the notes after them."], "whole_molecule": {"held_by": "1 hydrogen bond between its O and the face's H", "shortest_distances_Å": {"its O to the face's H": 1.98}, "bader_charge_of_the_bound_molecule_e": 0.0, "binding_energy_eV": {"r²SCAN+rVV10": -0.63, "rev-vdW-DF2": -0.47, "optB88-vdW": -0.72, "HSE06-D3(BJ)": -0.79, "ωB97M-V": -0.66, "spread": "0.32 eV (51%)"}, "vibrations": "calculated", "desorption": {"log10_prefactor_per_second_at_250_C": 16.7, "log10_rate_constant_per_second": {"r²SCAN+rVV10": [11.8, 12.6], "rev-vdW-DF2": [12.5, "at once", "at once"], "optB88-vdW": [9.5, 10.9, 11.8], "HSE06-D3(BJ)": [8.6, 10.2, 11.2], "ωB97M-V": [10.2, 11.4, 12.3]}}}, "fastest_reaction_by_r²SCAN+rVV10_at_250_C": {"equation": "Mo(CO)₆ → Mo(CO)₅* + CO", "doubts": ["Its top is the highest structure on the lowest way through all that DFT's search calculated, and may be no true saddle.", "Some of these results are doubtful; see the notes after them."], "sort": "loss of its CO to the gas", "lengths_at_its_top_Å": {"Mo–C, parting": 2.84, "Mo–O, forming": 2.62}, "barrier_eV": {"r²SCAN+rVV10": 1.22, "rev-vdW-DF2": 1.23, "optB88-vdW": 1.18, "HSE06-D3(BJ)": 1.46, "spread": "0.28 eV (23%)"}, "top_eV": {"r²SCAN+rVV10": 0.59, "rev-vdW-DF2": 0.76, "optB88-vdW": 0.46, "HSE06-D3(BJ)": 0.67, "spread": "0.30 eV (51%)"}, "the_same_with_the_product_settled_to_a_lower_form_which_the_rates_do_not_use_eV": {"r²SCAN+rVV10": 0.34, "rev-vdW-DF2": 0.42, "optB88-vdW": 0.19, "HSE06-D3(BJ)": 0.33, "spread": "0.23 eV (68%)"}, "vibrations": "calculated", "log10_prefactor_per_second_at_250_C": 13.1, "notes_on_the_results": {"doubts": ["An approximate top stands in for its transition state, so its rate is rough."]}}, "log10_rate_of_the_fastest_reaction_per_site_per_second": {"r²SCAN+rVV10": [-7.7, -6.2, -5.1], "rev-vdW-DF2": [-9.6, -7.8, -6.4], "optB88-vdW": [-6.1, -4.9, -4.1], "HSE06-D3(BJ)": [-8.5, -6.8, -5.7], "spread": [3.5, 2.9, 2.3]}, "notes_on_the_results": {"doubts": ["D3's coefficients for W switch near these structures, by a step of about 0.13 eV for each such atom, so HSE06-D3(BJ)'s values are less sure."]}}, "SiO₂": {"cell": "1.45 nm², 101 atoms before the gas, 1×1 k-points and 540 eV", "whole_molecule": {"held_by": "2 hydrogen bonds between its O and the face's H", "shortest_distances_Å": {"its O to the face's H": 1.9}, "bader_charge_of_the_bound_molecule_e": 0.0, "binding_energy_eV": {"r²SCAN+rVV10": -0.76, "rev-vdW-DF2": -0.64, "optB88-vdW": -0.95, "HSE06-D3(BJ)": -0.89, "ωB97M-V": -0.78, "spread": "0.31 eV (41%)"}, "vibrations": "calculated", "desorption": {"log10_prefactor_per_second_at_250_C": 17.6, "log10_rate_constant_per_second": {"r²SCAN+rVV10": [9.9, 11.4, 12.3], "rev-vdW-DF2": [11.3, 12.5, "at once"], "optB88-vdW": [7.5, 9.5, 10.8], "HSE06-D3(BJ)": [8.3, 10.1, 11.3], "ωB97M-V": [9.6, 11.1, 12.2], "spread": [3.8, 3.0, null]}}}, "fastest_reaction_by_r²SCAN+rVV10_at_250_C": {"equation": "Mo(CO)₆ → Mo(CO)₅* + CO", "sort": "loss of its CO to the gas", "lengths_at_its_top_Å": {"Mo–C, parting": 3.02, "Mo–O, forming": 2.88}, "barrier_eV": {"r²SCAN+rVV10": 1.13, "rev-vdW-DF2": 1.16, "optB88-vdW": 1.09, "HSE06-D3(BJ)": 1.14, "ωB97M-V": 0.99, "spread": "0.17 eV (15%)"}, "top_eV": {"r²SCAN+rVV10": 0.37, "rev-vdW-DF2": 0.52, "optB88-vdW": 0.14, "HSE06-D3(BJ)": 0.25, "ωB97M-V": 0.22, "spread": "0.38 eV (103%)"}, "vibrations": "calculated", "log10_prefactor_per_second_at_250_C": 13.3}, "log10_rate_of_the_fastest_reaction_per_site_per_second": {"r²SCAN+rVV10": [-5.7, -4.7, -4.0], "rev-vdW-DF2": [-7.4, -6.1, -5.2], "optB88-vdW": [-2.9, -2.5, -2.1], "HSE06-D3(BJ)": [-4.2, -3.5, -3.0], "ωB97M-V": [-3.8, -3.2, -2.7], "spread": [4.5, 3.6, 3.1]}}}, "co_reactant_on_the_clean_surface": {"oxidised W": {"cell": "1.46 nm², 105 atoms before the gas, 1×1 k-points and 540 eV", "doubts": ["Some of these results are doubtful; see the notes after them."], "whole_molecule": {"held_by": "no bond or hydrogen bond, going by distances", "shortest_distances_Å": {"its H to the face's H": 2.03}, "bader_charge_of_the_bound_molecule_e": 0.01, "binding_energy_eV": {"r²SCAN+rVV10": -0.1, "rev-vdW-DF2": -0.09, "optB88-vdW": -0.11, "HSE06-D3(BJ)": -0.12, "ωB97M-V": -0.1, "spread": "0.03 eV (30%)"}, "vibrations": "calculated", "desorption": {"log10_rate_constant_per_second": {"r²SCAN+rVV10": ["at once", "at once", "at once"], "rev-vdW-DF2": ["at once", "at once", "at once"], "optB88-vdW": ["at once", "at once", "at once"], "HSE06-D3(BJ)": [12.9, 13.0, 13.0], "ωB97M-V": ["at once", "at once", "at once"]}}}, "fastest_reaction_by_r²SCAN+rVV10_at_250_C": {"equation": "OH* + H₂ → H* + H₂O", "doubts": ["Some of these results are doubtful; see the notes after them."], "sort": "condensation of its H–H with the face's O–H group", "lengths_at_its_top_Å": {"H–H, parting": 0.91, "H–O, forming": 1.34, "W–H, forming": 1.92}, "barrier_eV": {"rev-vdW-DF2": 1.65, "optB88-vdW": 1.72, "HSE06-D3(BJ)": 1.66, "ωB97M-V": 1.85}, "top_eV": {"rev-vdW-DF2": 1.56, "optB88-vdW": 1.61, "HSE06-D3(BJ)": 1.53, "ωB97M-V": 1.75}, "reaction_energy_with_the_by_product_in_the_gas_eV": {"r²SCAN+rVV10": 1.24, "rev-vdW-DF2": 1.17, "optB88-vdW": 1.23, "HSE06-D3(BJ)": 0.98, "ωB97M-V": 1.02, "spread": "0.26 eV (21%)"}, "vibrations": "calculated and estimated", "notes_on_the_results": {"doubts": ["A constrained structure stands in for its transition state, so its rate is rough."]}}, "other_reactions": [{"equation": "H₂ → H* + H*", "r²SCAN+rVV10": {"top_eV": 1.65, "reaction_energy_eV": 0.95}, "notes_on_the_results": {"doubts": ["At 250 °C its product mostly falls back."]}}], "notes_on_the_results": {"doubts": ["D3's coefficients for W switch near these structures, by a step of about 0.12 eV for each such atom, so HSE06-D3(BJ)'s values are less sure."]}}}, "co_reactant_on_what_the_precursor_leaves_at_250_C": {"oxidised W": {"the_fragment": "It's the product of Mo(CO)₆ → Mo(CO)₅* + CO. The fragment is taken as given. By r²SCAN+rVV10 at 250 °C and 10 Pa it forms at 10^-6.2 s⁻¹ for each site. That first reaction has doubts of its own. An atom that is called the face's may be the fragment's.", "cell": "1.46 nm², 116 atoms before the gas, 1×1 k-points and 540 eV", "doubts": ["Some of these results are doubtful; see the notes after them."], "whole_molecule": {"held_by": "no bond or hydrogen bond, going by distances", "shortest_distances_Å": {"its H to the face's O": 2.83}, "bader_charge_of_the_bound_molecule_e": 0.0, "binding_energy_eV": {"r²SCAN+rVV10": -0.11, "rev-vdW-DF2": -0.12, "optB88-vdW": -0.16, "HSE06-D3(BJ)": -0.14, "spread": "0.05 eV (45%)"}, "vibrations": "calculated", "desorption": {"log10_prefactor_per_second_at_250_C": 12.4, "log10_rate_constant_per_second": {"r²SCAN+rVV10": [12.2, 12.2, 12.3], "rev-vdW-DF2": [12.1, 12.2, 12.2], "optB88-vdW": [11.6, 11.8, 11.9], "HSE06-D3(BJ)": [11.8, 12.0, 12.0], "spread": [0.6, 0.4, 0.4]}}}, "fastest_reaction_by_r²SCAN+rVV10_at_250_C": {"equation": "Mo(CO)₅* + H₂ → Mo(CO)₅(H₂), which leaves the face", "doubts": ["Some of these results are doubtful; see the notes after them."], "sort": "displacement of the whole fragment from the face", "lengths_at_its_top_Å": {"Mo–O, parting": 2.76, "Mo–H, forming": 2.14}, "barrier_eV": {"r²SCAN+rVV10": 0.6, "rev-vdW-DF2": 0.65, "optB88-vdW": 0.69, "HSE06-D3(BJ)": 0.55, "spread": "0.14 eV (23%)"}, "top_eV": {"r²SCAN+rVV10": 0.49, "rev-vdW-DF2": 0.53, "optB88-vdW": 0.53, "HSE06-D3(BJ)": 0.41, "spread": "0.12 eV (24%)"}, "reaction_energy_with_the_by_product_in_the_gas_eV": {"r²SCAN+rVV10": 0.75, "rev-vdW-DF2": 0.68, "optB88-vdW": 0.93, "HSE06-D3(BJ)": 0.68, "spread": "0.25 eV (33%)"}, "vibrations": "calculated and estimated", "log10_prefactor_per_second_at_250_C": 10.8, "notes_on_the_results": {"doubts": ["A constrained structure stands in for its transition state, so its rate is rough."]}}, "log10_rate_of_the_fastest_reaction_per_site_per_second": {"r²SCAN+rVV10": [-1.8, -0.7, 0.2], "rev-vdW-DF2": [-2.4, -1.1, -0.2], "optB88-vdW": [-2.5, -1.1, -0.2], "HSE06-D3(BJ)": [-1.0, 0.0, 0.8], "spread": [1.5, 1.1, 1.0]}, "other_reactions": [{"equation": "Mo(CO)₅* + H₂ → Mo(CO)₄(H₂)* + CO", "doubts": ["Some of these results are doubtful; see the notes after them."], "r²SCAN+rVV10": {"top_eV": 1.24, "reaction_energy_with_the_by_product_in_the_gas_eV": 1.0}, "notes_on_the_results": {"doubts": ["Another proposed path, which might be lower, came to nothing in DFT."]}}], "notes_on_the_results": {"doubts": ["D3's coefficients for W switch near these structures, by a step of about 0.13 eV for each such atom, so HSE06-D3(BJ)'s values are less sure."]}}, "SiO₂": {"the_fragment": "It's the product of Mo(CO)₆ → Mo(CO)₅* + CO. The fragment is taken as given. By r²SCAN+rVV10 at 250 °C and 10 Pa it forms at 10^-4.7 s⁻¹ for each site. An atom that is called the face's may be the fragment's.", "cell": "1.45 nm², 112 atoms before the gas, 1×1 k-points and 540 eV", "doubts": ["Some of these results are doubtful; see the notes after them."], "whole_molecule": {"held_by": "no bond or hydrogen bond, going by distances", "shortest_distances_Å": {"its H to the face's Si": 3.43}, "bader_charge_of_the_bound_molecule_e": 0.0, "binding_energy_eV": {"r²SCAN+rVV10": -0.07, "rev-vdW-DF2": -0.12, "optB88-vdW": -0.1, "HSE06-D3(BJ)": -0.1, "ωB97M-V": -0.05, "spread": "0.07 eV"}, "vibrations": "calculated", "desorption": {"log10_prefactor_per_second_at_250_C": 11.3, "log10_rate_constant_per_second": {"r²SCAN+rVV10": [11.5, 11.5, 11.5], "rev-vdW-DF2": [10.9, 11.0, 11.0], "optB88-vdW": [11.2, 11.2, 11.2], "HSE06-D3(BJ)": [11.1, 11.2, 11.2], "ωB97M-V": [11.7, 11.7, 11.6], "spread": [0.8, 0.7, 0.6]}}}, "fastest_reaction_by_r²SCAN+rVV10_at_250_C": {"equation": "Mo(CO)₅* + H₂ → Mo(CO)₅(H₂), which leaves the face", "sort": "displacement of the whole fragment from the face", "lengths_at_its_top_Å": {"Mo–O, parting": 3.05, "Mo–H, forming": 2.65}, "barrier_eV": {"r²SCAN+rVV10": 0.42, "rev-vdW-DF2": 0.44, "optB88-vdW": 0.45, "HSE06-D3(BJ)": 0.39, "ωB97M-V": 0.41, "spread": "0.06 eV (14%)"}, "top_eV": {"r²SCAN+rVV10": 0.35, "rev-vdW-DF2": 0.31, "optB88-vdW": 0.36, "HSE06-D3(BJ)": 0.29, "ωB97M-V": 0.36, "spread": "0.07 eV (20%)"}, "reaction_energy_with_the_by_product_in_the_gas_eV": {"r²SCAN+rVV10": 0.83, "rev-vdW-DF2": 0.69, "optB88-vdW": 1.06, "HSE06-D3(BJ)": 0.88, "ωB97M-V": 0.79, "spread": "0.37 eV (45%)"}, "desorption_barrier_of_the_by_product_eV": {"r²SCAN+rVV10": 0.82, "rev-vdW-DF2": 0.72, "optB88-vdW": 0.97, "HSE06-D3(BJ)": 0.97, "ωB97M-V": 0.81, "spread": "0.25 eV (30%)"}, "vibrations": "calculated", "log10_prefactor_per_second_at_250_C": 10.7}, "log10_rate_of_the_fastest_reaction_per_site_per_second": {"r²SCAN+rVV10": [0.0, 1.2, 1.9], "rev-vdW-DF2": [0.7, 1.6, 2.2], "optB88-vdW": [-2.5, -0.1, 1.4], "HSE06-D3(BJ)": [-0.3, 1.5, 2.3], "ωB97M-V": [0.1, 1.2, 1.9], "spread": [3.2, 1.7, 0.9]}, "other_reactions": [{"equation": "Mo(CO)₅* + H₂ → Mo(CO)₄(H₂)* + CO", "doubts": ["Some of these results are doubtful; see the notes after them."], "r²SCAN+rVV10": {"top_eV": 1.08, "reaction_energy_with_the_by_product_in_the_gas_eV": 0.98}, "notes_on_the_results": {"doubts": ["Its saddle is DFT's version of a proposed path's top, and wasn't joined to the reactants and the product, so a higher one may lie on the way."]}}], "notes_on_the_results": {"doubts": ["D3's coefficients for Mo switch near these structures, by a step of about 0.08 eV for each such atom, so HSE06-D3(BJ)'s values are less sure."]}}}, "comparison": {"about": "These are calculated steps on ideal slabs, and no forecast of whether or where a film grows, even where the methods agree. A rule that we built on such steps called 22 of 50 published cases of selective deposition rightly (44%), where always saying “no selectivity” gets 25. What follows comes from the same states as the rates above. The precursor's uptake is how often an empty site gains it for at least a second. Where the bound molecule stays that long, every collision is assumed to count, less any that a calculated saddle before that state turns back. Otherwise it's the collisions times the chance of its likeliest reaction that leaves its central atom there. It has a range where a product can fall back or carry that atom off, or where the whole molecule, if it ignored its neighbours, would fill most sites but leaves within a second, as the further step that uses that state up takes a second or no time. Where r²SCAN+rVV10 has a by-product leave within that second, its calculated exit is the further step, and gives no range.", "log10_of_the_precursor's_uptake_on_oxidised W_over_that_on_SiO₂": {"r²SCAN+rVV10": [-2.0, -1.5, -1.1], "rev-vdW-DF2": [-2.2, -1.6, -1.3], "optB88-vdW": [-3.2, -2.5, -1.9], "HSE06-D3(BJ)": [-4.3, -3.3, -2.7], "spread": [2.3, 1.8, 1.6]}, "at_250_C": "By r²SCAN+rVV10, on oxidised W the precursor is taken up by reacting (Mo(CO)₆ → Mo(CO)₅* + CO), at very roughly 10^-6 s⁻¹. On oxidised W the top is approximate, so the rate is rough. On SiO₂ the precursor is taken up by reacting (Mo(CO)₆ → Mo(CO)₅* + CO), at about 10^-5 s⁻¹. Its calculated uptake is at least tenfold faster on SiO₂ by all 4 methods. It's under 10^-4 s⁻¹ on both by r²SCAN+rVV10 and rev-vdW-DF2."}}